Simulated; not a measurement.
{"formula": "Ca2NiP2", "space_group": "C2/m", "property": "plasma frequency and Fermi velocity", "method": {"name": "r²SCAN", "program": "The DFT code and BoltzTraP2 26.3.1", "known_error": "In our tests on 28 metals, its plasma frequencies missed the measured ones by 13% in the median and were mostly too high, most of all in the magnets Fe and FeSn, at 1.7 and 2.6 times the measured."}, "notes": ["BoltzTraP2 interpolated the bands from 793 irreducible k-points. The sums over the Fermi surface are at 300 K, without spin–orbit coupling. The plasma frequency is Drude's, unscreened. All electrons are taken to have one mean free path λ, which isn't calculated. Correlations that make electrons heavier are left out."], "structure": {"cell": {"a": 10.651, "b": 3.821, "c": 10.192, "beta": 109.2}, "sites": [["Ca", "4i", 0.0887, 0, 0.4019], ["Ca", "4i", 0.3033, 0, 0.8598], ["Ni", "4i", 0.4276, 0, 0.1778], ["P", "4i", 0.0395, 0, 0.9092], ["P", "4i", 0.3469, 0, 0.3509]], "relaxed_in": "r²SCAN", "starting_structure": "a calculated one from the Alexandria database"}, "values": {"plasma_frequency_eV": 2.57, "rms_fermi_velocity_1e5_m_per_s": 3.57, "resistivity_times_mean_free_path_1e-16_ohm_m2": 29.9, "lowest_plasma_frequency_eV": 0.93, "highest_plasma_frequency_eV": 3.94, "resistivity_times_mean_free_path_along_best_axis_1e-16_ohm_m2": 14.4, "resistivity_times_mean_free_path_along_worst_axis_1e-16_ohm_m2": 169}, "ground_state": {"method": "r²SCAN", "program": "dft", "energy_above_hull_meV_per_atom": 47, "magnetic_order": "none"}, "notes_on_the_results": {"notes": ["The plasma frequency is 3.94 eV along b, 1.83 at 5° from a and 0.93 at 5° from the normal to the ab plane, with a root mean square of 2.57. On their own k-mesh, these sums have 0.39 states per eV and atom at the Fermi level.", "The resistivity times λ is 14.4 × 10⁻¹⁶ Ω m² along b, 40.5 at 4° from a and 169 at 4° from the normal to the ab plane, with a harmonic mean of 29.9."]}, "run_times": {"this_property": ["r²SCAN single point with band energies, 5 runs (10 atoms, 240 k-points): from 11 s (bands at 111 k-points) to 28 s (bands at 793 k-points) on 16 vCPUs (AMD EPYC), summing to 92 s.", "BoltzTraP2, band interpolation and Boltzmann transport, 3 runs (10 atoms, 4 bands): from 3 s (111 irreducible k-points) to 4 s (793 irreducible k-points) on 4 vCPUs (AMD EPYC), summing to 10 s.", "Together these used 25 vCPU-minutes."]}}